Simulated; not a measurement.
{"material": "amorphous Ga₀.₅Zr₀.₅O₁.₅N₀.₁₇ on GaN", "family": "amorphous insulators on GaN and silicon carbide", "design": {"channel": "GaN", "host": "Zr", "guest": "Ga", "share": 0.5, "nitrogen": 0.1}, "what": "one cell of amorphous Ga₀.₅Zr₀.₅O₁.₅N₀.₁₇", "formula": "Ga21Zr21N7O63", "method": "Quenched from the melt with the learned potential PET-MAD, which also gave the vibrations, and relaxed with its cell in r²SCAN (our DFT code). The gap with vibrations is from one snapshot, so its difference from the gap at rest is noisy. A gap is at Γ. It passes over one filled level for every 20 anions, and up to as many empty ones that are spread over fewer than ten atoms. The optical permittivity is from r²SCAN in VASP.", "check_against_measurements": {"summary": "Barriers for holes were compared with 18 photoemission values from three groups, mostly of simple oxides on GaN. A change of insulator within one group's values was 0.63 eV off, against 1.03 eV for predicting no change, but among the metal oxides alone it was hardly better than predicting no change. Barriers for electrons failed the same check (1.6 eV off, no better than no change), and oxynitrides, the interface's own dipole and the other properties are unchecked.", "properties": {"barrier for holes": {"bar": "missed, with an error in a change of 0.63 eV, where 0.5 was allowed and predicting no change gives 1.03", "least_change_taken_as_resolved": "0.65 eV"}}, "failed": {"barrier for electrons": "an error in a change of 1.63 eV, against a bar of 0.50 and 1.60 for predicting no change"}}, "known_limit": "Against 12 measured cases on GaN and SiC, ten of this method's conduction edges were within about 0.8 eV, as often high as low. MgO's was about 3 eV too low, and that of an oxide of Al and Ti 1.5 eV too high. So a change in the barrier for electrons between insulators was no better than predicting none.", "caveats": ["By our own rule, a cell is partly crystallised if its cations' strongest Bragg peak is over half a perfect crystal's. Glassy ones have 0.15 to 0.4 of it, and some lie between.", "The hybrid's gaps of these glasses can miss those of real films by about 2 eV either way. Silica's is 9.9 eV against a measured 8.9 (Afanas'ev and Stesmans, 2000), and MgO's barriers on GaN are 2.3 eV for holes and 0.1 for electrons, against a measured 1.2 and 2.8 (Supardan and colleagues, 2019)."], "quench_ps": 14.1, "partly_crystallised": false, "density_g_cm3": 4.899, "optical_permittivity_zz": 3.978, "gap_ev": {"r2scan": 3.539, "hse06": 4.571, "dielectric_dependent_pbe0": 5.328, "dielectric_dependent_pbe0_with_vibrations": 5.008}, "cations": {"Ga": {"anions_around": 4.048, "median_bond_angstrom": 1.877}, "Zr": {"anions_around": 6.381, "median_bond_angstrom": 2.149}}, "largest_force_left_ev_angstrom": 0.026, "structure_from_learned_potential": {"lattice_angstrom": [[11.512, 0.0, 0.0], [0.0, 11.512, 0.0], [0.0, 0.0, 11.512]], "sites_fractional": [["Ga", 0.8074, 0.8621, 0.0319], ["O", 0.163, 0.8286, 0.6822], ["Zr", 0.9061, 0.2479, 0.9805], ["O", 0.9634, 0.3554, 0.3719], ["Zr", 0.8691, 0.5758, 0.0668], ["Ga", 0.7161, 0.3953, 0.5797], ["Ga", 0.9237, 0.5706, 0.5534], ["O", 0.0757, 0.0528, 0.2019], ["O", 0.2149, 0.6126, 0.831], ["N", 0.1454, 0.8601, 0.906], ["O", 0.2157, 0.6359, 0.081], ["Zr", 0.0959, 0.3071, 0.4864], ["Zr", 0.3949, 0.5784, 0.8618], ["O", 0.6771, 0.7949, 0.4011], ["O", 0.8076, 0.477, 0.1941], ["O", 0.0381, 0.4568, 0.5595], ["O", 0.4847, 0.7016, 0.502], ["Zr", 0.0555, 0.3717, 0.2045], ["O", 0.0591, 0.2244, 0.6528], ["Ga", 0.5173, 0.4335, 0.34], ["O", 0.922, 0.9776, 0.0316], ["O", 0.0001, 0.8892, 0.5244], ["Ga", 0.3686, 0.0276, 0.9905], ["Ga", 0.2401, 0.7771, 0.0109], ["O", 0.2233, 0.9499, 0.5033], ["O", 0.8136, 0.4996, 0.6509], ["O", 0.8197, 0.268, 0.5604], ["O", 0.1764, 0.3848, 0.8239], ["O", 0.4141, 0.4413, 0.9543], ["O", 0.5746, 0.0935, 0.2126], ["Zr", 0.1486, 0.7784, 0.5011], ["Zr", 0.4073, 0.324, 0.6288], ["O", 0.0069, 0.6531, 0.9641], ["O", 0.6357, 0.1244, 0.7016], ["O", 0.2879, 0.922, 0.0931], ["Ga", 0.3592, 0.0293, 0.4671], ["Ga", 0.5844, 0.9336, 0.2018], ["O", 0.2272, 0.1049, 0.9623], ["Zr", 0.0747, 0.0288, 0.5931], ["O", 0.0297, 0.6727, 0.6211], ["N", 0.3949, 0.9628, 0.8348], ["O", 0.5458, 0.6619, 0.8291], ["Zr", 0.1653, 0.5079, 0.6789], ["Ga", 0.7077, 0.6716, 0.8138], ["O", 0.8324, 0.6212, 0.4322], ["O", 0.8245, 0.7301, 0.1155], ["Ga", 0.4367, 0.1698, 0.2279], ["Ga", 0.6676, 0.2579, 0.7829], ["Zr", 0.041, 0.7337, 0.8017], ["Zr", 0.096, 0.9903, 0.0309], ["O", 0.2358, 0.7827, 0.3243], ["Ga", 0.2415, 0.9204, 0.7883], ["N", 0.3269, 0.0629, 0.3062], ["O", 0.7255, 0.0417, 0.8942], ["Zr", 0.1064, 0.7043, 0.2216], ["Zr", 0.6119, 0.8184, 0.5674], ["Ga", 0.17, 0.1232, 0.3069], ["O", 0.7666, 0.9095, 0.5699], ["Ga", 0.7422, 0.5379, 0.3246], ["O", 0.2407, 0.6223, 0.5461], ["O", 0.5982, 0.2572, 0.9258], ["O", 0.0243, 0.5482, 0.1752], ["O", 0.7819, 0.559, 0.8958], ["O", 0.4532, 0.3169, 0.2665], ["N", 0.3819, 0.2308, 0.7846], ["O", 0.0828, 0.834, 0.1268], ["O", 0.8836, 0.9178, 0.3019], ["O", 0.4017, 0.1631, 0.5556], ["N", 0.4787, 0.8358, 0.2616], ["O", 0.2381, 0.3615, 0.5839], ["O", 0.7043, 0.7081, 0.6626], ["O", 0.9, 0.8283, 0.794], ["O", 0.9125, 0.054, 0.6903], ["O", 0.0153, 0.5309, 0.7868], ["Zr", 0.1215, 0.5099, 0.9648], ["O", 0.1677, 0.385, 0.0756], ["O", 0.8074, 0.1489, 0.3283], ["Zr", 0.8602, 0.8183, 0.4301], ["Zr", 0.5223, 0.8379, 0.8908], ["O", 0.4746, 0.9527, 0.5495], ["O", 0.5261, 0.9518, 0.0296], ["O", 0.9516, 0.4191, 0.9842], ["Zr", 0.8816, 0.0637, 0.2054], ["O", 0.0299, 0.1586, 0.9049], ["O", 0.5915, 0.9032, 0.7335], ["O", 0.973, 0.2355, 0.1465], ["O", 0.7268, 0.9601, 0.134], ["O", 0.4346, 0.1688, 0.0513], ["O", 0.593, 0.3586, 0.6734], ["O", 0.0258, 0.7211, 0.3817], ["Ga", 0.3948, 0.5818, 0.5463], ["Ga", 0.5437, 0.7132, 0.3407], ["O", 0.7033, 0.3957, 0.4166], ["O", 0.084, 0.129, 0.4483], ["Zr", 0.1846, 0.209, 0.8198], ["N", 0.5863, 0.5685, 0.2926], ["Ga", 0.9013, 0.2135, 0.6887], ["O", 0.7803, 0.1803, 0.0825], ["Ga", 0.3297, 0.8946, 0.2514], ["Ga", 0.8719, 0.4595, 0.8032], ["Zr", 0.7792, 0.9477, 0.7502], ["Ga", 0.4375, 0.2871, 0.93], ["N", 0.827, 0.2983, 0.8081], ["O", 0.1729, 0.29, 0.3186], ["O", 0.3854, 0.7395, 0.9483], ["O", 0.1985, 0.0617, 0.7176], ["Ga", 0.8235, 0.2827, 0.3973], ["O", 0.3761, 0.5082, 0.6965], ["O", 0.4498, 0.443, 0.4869], ["Zr", 0.4792, 0.0575, 0.6972], ["Zr", 0.6352, 0.1086, 0.0288], ["O", 0.7072, 0.8098, 0.9109]]}, "structure_after_r2scan": {"lattice_angstrom": [[11.59, -0.063, 0.019], [-0.063, 11.551, 0.076], [0.019, 0.076, 11.358]], "sites_fractional": [["Ga", 0.8061, 0.8595, 0.0365], ["O", 0.1792, 0.8112, 0.6861], ["Zr", 0.9059, 0.248, 0.9804], ["O", 0.9593, 0.3529, 0.3737], ["Zr", 0.873, 0.5752, 0.0671], ["Ga", 0.7154, 0.4013, 0.5778], ["Ga", 0.9307, 0.5723, 0.5449], ["O", 0.0752, 0.0503, 0.2007], ["O", 0.2196, 0.6067, 0.8337], ["N", 0.1486, 0.8553, 0.9078], ["O", 0.2179, 0.6363, 0.0866], ["Zr", 0.0963, 0.3076, 0.4847], ["Zr", 0.3993, 0.5774, 0.8601], ["O", 0.6802, 0.7964, 0.3988], ["O", 0.8109, 0.4697, 0.1938], ["O", 0.0417, 0.4587, 0.5556], ["O", 0.4965, 0.6987, 0.5096], ["Zr", 0.0434, 0.3728, 0.2034], ["O", 0.0536, 0.2234, 0.6503], ["Ga", 0.5195, 0.4342, 0.3347], ["O", 0.9199, 0.9749, 0.0315], ["O", 0.9989, 0.8861, 0.5348], ["Ga", 0.3642, 0.026, 0.9909], ["Ga", 0.2461, 0.7735, 0.0103], ["O", 0.219, 0.9522, 0.5061], ["O", 0.8136, 0.5084, 0.6457], ["O", 0.814, 0.2719, 0.5636], ["O", 0.1759, 0.3805, 0.8263], ["O", 0.415, 0.4399, 0.9534], ["O", 0.5745, 0.0937, 0.2105], ["Zr", 0.1511, 0.7789, 0.5055], ["Zr", 0.4076, 0.3251, 0.6259], ["O", 0.0117, 0.647, 0.9669], ["O", 0.6204, 0.1421, 0.6964], ["O", 0.2883, 0.9162, 0.095], ["Ga", 0.3537, 0.0325, 0.4658], ["Ga", 0.5834, 0.9349, 0.2042], ["O", 0.2225, 0.1006, 0.9634], ["Zr", 0.0679, 0.032, 0.5915], ["O", 0.0328, 0.6705, 0.6226], ["N", 0.3934, 0.9637, 0.8361], ["O", 0.5497, 0.6635, 0.8223], ["Zr", 0.1678, 0.5051, 0.679], ["Ga", 0.7102, 0.6728, 0.815], ["O", 0.8321, 0.6219, 0.4284], ["O", 0.8184, 0.7241, 0.1165], ["Ga", 0.4379, 0.1693, 0.2249], ["Ga", 0.6652, 0.267, 0.7821], ["Zr", 0.0467, 0.73, 0.8036], ["Zr", 0.0927, 0.9816, 0.0327], ["O", 0.2374, 0.7827, 0.3295], ["Ga", 0.2435, 0.9168, 0.7868], ["N", 0.3241, 0.0644, 0.3025], ["O", 0.7194, 0.0382, 0.885], ["Zr", 0.1092, 0.7015, 0.2267], ["Zr", 0.61, 0.8333, 0.5613], ["Ga", 0.169, 0.1259, 0.3015], ["O", 0.7624, 0.9242, 0.5602], ["Ga", 0.7437, 0.5377, 0.3203], ["O", 0.2434, 0.6206, 0.5427], ["O", 0.5967, 0.2581, 0.9267], ["O", 0.0214, 0.5508, 0.1849], ["O", 0.7862, 0.5587, 0.8942], ["O", 0.4583, 0.3158, 0.2625], ["N", 0.3785, 0.2303, 0.784], ["O", 0.0768, 0.8297, 0.1316], ["O", 0.8885, 0.917, 0.3026], ["O", 0.3956, 0.1656, 0.5534], ["N", 0.4786, 0.8387, 0.2713], ["O", 0.2373, 0.3593, 0.5855], ["O", 0.7255, 0.7452, 0.6742], ["O", 0.9117, 0.8292, 0.8017], ["O", 0.9074, 0.053, 0.6906], ["O", 0.0181, 0.5247, 0.7885], ["Zr", 0.1256, 0.505, 0.9666], ["O", 0.1689, 0.3876, 0.085], ["O", 0.8063, 0.1453, 0.3321], ["Zr", 0.8616, 0.8187, 0.4324], ["Zr", 0.5244, 0.8407, 0.8892], ["O", 0.4727, 0.9566, 0.5439], ["O", 0.5253, 0.9491, 0.0306], ["O", 0.957, 0.4156, 0.9982], ["Zr", 0.88, 0.0641, 0.206], ["O", 0.0268, 0.1616, 0.9027], ["O", 0.5873, 0.9108, 0.7307], ["O", 0.9695, 0.2293, 0.1494], ["O", 0.7262, 0.9582, 0.1361], ["O", 0.4313, 0.1654, 0.0493], ["O", 0.5918, 0.3718, 0.6747], ["O", 0.0265, 0.7214, 0.3882], ["Ga", 0.3963, 0.5824, 0.5441], ["Ga", 0.5482, 0.7125, 0.3408], ["O", 0.7009, 0.3957, 0.4135], ["O", 0.0823, 0.1297, 0.4446], ["Zr", 0.1827, 0.2052, 0.8193], ["N", 0.5894, 0.5705, 0.2873], ["Ga", 0.8965, 0.2114, 0.6904], ["O", 0.7793, 0.1754, 0.0783], ["Ga", 0.3306, 0.8942, 0.2549], ["Ga", 0.872, 0.462, 0.7958], ["Zr", 0.7821, 0.9319, 0.7469], ["Ga", 0.4368, 0.2862, 0.9292], ["N", 0.8257, 0.3021, 0.8087], ["O", 0.1674, 0.2914, 0.3156], ["O", 0.389, 0.7384, 0.9442], ["O", 0.1893, 0.056, 0.7194], ["Ga", 0.8186, 0.2805, 0.3982], ["O", 0.3765, 0.5068, 0.6953], ["O", 0.4466, 0.445, 0.4809], ["Zr", 0.4753, 0.0618, 0.6955], ["Zr", 0.6353, 0.105, 0.0221], ["O", 0.7079, 0.8098, 0.9122]]}, "run_times": ["r²SCAN and HSE06 on the channel's crystal in our DFT code (4 atoms): 11 s on 16 vCPUs (Intel Xeon).", "melt, quench and vibrations of the glass with PET-MAD, 6 runs (112 atoms): 2,279 to 2,436 s each on 4 vCPUs (AMD EPYC).", "r²SCAN relaxation of the glass in our DFT code, 6 runs (112 atoms): 218 to 1,374 s each on 16 vCPUs (AMD EPYC, Intel Xeon).", "levels of the glass in our DFT code, once with HSE06 and twice with dielectric-dependent PBE0, 6 runs (112 atoms): 276 to 1,089 s each on 16 vCPUs (AMD EPYC, Intel Xeon).", "melt and quench of the insulator on the channel with PET-MAD, 10 runs (294 atoms): 595 to 1,706 s each on 16 vCPUs (AMD EPYC, Intel Xeon).", "r²SCAN relaxation of the stack in our DFT code, 10 runs (384 atoms): 383 to 721 s each on 16 vCPUs (AMD EPYC, Intel Xeon)."]}